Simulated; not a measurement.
{"material": "amorphous Sn₄₆Ga₂₉Zn₁₆Hf₉ oxide", "family": "amorphous oxide semiconductors", "design": {"base": "Sn", "second": "Zn", "second_percent": 16, "third": "Hf", "third_percent": 9, "fourth": "Ga", "fourth_percent": 29}, "nominal_atomic_percent": {"Ga": 10.76, "Hf": 3.34, "O": 62.89, "Sn": 17.07, "Zn": 5.94}, "method": "The learned potential PET-MAD-S 1.6 cooled 6 melts of about 100 atoms (starting temperature 3300 to 4000 K) at 73 to 88 K/ps, with its pressure corrected to DFT's, to 45% of their starting temperature, and then to 300 K in a few ps. r²SCAN+rVV10 then relaxed each glass's atoms and volume at 0 K. Springs kept the hot anions from pairing. So fast a quench leaves more disorder than a real glass has, and the composition may really crystallise or unmix. VASP then calculated the cells in r²SCAN+rVV10 at one k-point, without spin. A cell counts as relaxed if no force is over 0.15 eV/Å. A learned potential proposes how the ions follow a strain or a field, and directions in which it slides are pinned. That can leave one cell's modulus a fifth too high. The moduli are Voigt's averages, an upper bound. Neighbours are counted within 1.32 times the cation's usual distance to its three nearest anions, and their means are over the cations. The mean bond length averages each kind of bond's median. The formation energy is from the elements' crystals and molecules, whose runs had their own cutoff and k-meshes, with no correction. The electrons' responses are plain r²SCAN's. ε∞ is from our DFT code, by perturbation theory on a 3×3×3 mesh, with the cells as VASP had relaxed them. The ions' part of κ is VASP's, with Born charges from a finite field at one k-point. The spectrum is VASP's, of independent electrons on a 3×3×3 mesh, with the empty bands raised by HSE06's shift. Tauc's line is fitted where α is 30,000 to 200,000 per cm, and no gap is given where it ends well below the cells' lowest transitions. The index is at 633 nm, from our DFT code's ε∞, with that spectrum's dispersion.", "check_against_measurements": {"summary": "Against measurements on dense films and bulk glasses of oxides and oxynitrides, this method's mean error, and its root-mean-square error in a change, were: density 1% low and 5% (45 cases); Young's modulus 18% low and 21% (29 cases); index 1% high and 3% (34 cases); dielectric constant κ 3% low and 37% (76 cases); Tauc gap 13% low and 23% (31 cases, and 1 with no value). Over amorphous materials of all sorts, they were 1% high and 2% for 50 bond lengths, and 1% high and 13% for 53 coordination numbers. No formation energy or thermal conductivity was compared. Those cases had ε∞ from VASP's finite field at one k-point, so the index and κ with our DFT code's ε∞ haven't been compared with measurements.", "properties": {"density": {"bar": "met", "least_change_taken_as_resolved": "12%"}, "Young's modulus": {"bar": "missed, with an error in a change of 21% (23% among films), against a bar of 11% and 64% for predicting no change", "least_change_taken_as_resolved": "26%"}, "refractive index": {"bar": "missed, with an error in a change of 4.1% among films, against a bar of 3.5% and 19% for predicting no change", "least_change_taken_as_resolved": "7%"}, "dielectric constant κ": {"bar": "missed, with an error in a change of 37% (45% among films), against a bar of 15% and 90% for predicting no change", "least_change_taken_as_resolved": "57%"}, "mean bond length": {"bar": "missed, with an error in a change of 2.7% among films, against a bar of 2% and 22% for predicting no change", "least_change_taken_as_resolved": "4%"}, "mean coordination number": {"bar": "missed, with an error in a change of 13% (15% among films), against a bar of 10% and 69% for predicting no change", "least_change_taken_as_resolved": "17%"}}}, "density_g_per_cm3": {"mean": 6.423, "standard_error": 0.076, "cells": 6}, "youngs_modulus_gpa": {"mean": 120.842, "standard_error": 2.781, "cells": 6}, "refractive_index": {"mean": 2.07, "standard_error": 0.012, "cells": 4}, "static_dielectric_constant": {"mean": 14.575, "standard_error": 0.548, "cells": 4}, "tauc_gap_ev": {"mean": 2.655, "standard_error": 0.083, "cells": 4}, "mean_coordination": {"mean": 5.329, "standard_error": 0.045, "cells": 6}, "mean_bond_length_angstrom": {"mean": 2.018, "standard_error": 0.005, "cells": 6}, "formation_energy_ev_per_atom": {"mean": -1.982, "standard_error": 0.014, "cells": 6}, "reuss_lower_bound_on_youngs_modulus_gpa": 109.123, "neighbours": {"Ga": {"O": {"number": 4.719, "median_distance_angstrom": 1.901}}, "Hf": {"O": {"number": 6.3, "median_distance_angstrom": 2.112}}, "O": {"Ga": {"number": 0.803, "median_distance_angstrom": 1.901}, "Hf": {"number": 0.335, "median_distance_angstrom": 2.112}, "Sn": {"number": 1.577, "median_distance_angstrom": 2.063}, "Zn": {"number": 0.431, "median_distance_angstrom": 2.001}}, "Sn": {"O": {"number": 5.814, "median_distance_angstrom": 2.063}}, "Zn": {"O": {"number": 4.5, "median_distance_angstrom": 2.001}}}, "spectrum": {"note": "Near and below the gap it includes the defect states that so fast a quench leaves.", "photon_energy_ev": [1.7, 2.2, 2.7, 3.2, 3.7, 4.2, 4.7, 5.2, 5.7], "epsilon_2": [0.0, 0.0, 0.015, 0.118, 0.403, 0.697, 1.002, 1.212, 1.492]}, "notes_on_the_results": {"remarks": ["HSE06's highest filled and lowest empty levels at Γ, which may be a defect's, lie 2.33, 2.77, 2.69, 2.61 eV apart in the cells. It puts the six levels on each side of the gap 1.16 eV further apart, on average, than r²SCAN does.", "Tauc's line is fitted to the cells' mean r²SCAN spectrum of independent electrons, raised by that much, where α is 30,000 to 200,000 cm⁻¹. α first reaches 10,000 cm⁻¹ at 3.30 eV and 100,000 cm⁻¹ at 4.65 eV.", "The cells' own indices are 2.089, 2.047, 2.091, 2.054, and those cells' mean density is 6.429 g/cm³."]}, "run_times": ["r²SCAN response to a field in our DFT code, 4 runs (97 to 102 atoms): 29 to 41 s each on one H100."]}